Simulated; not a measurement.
{"formula": "CsBe2(BO3)F2", "space_group": "R32", "property": "dielectric response", "method": {"name": "r²SCAN perturbation theory, at 0 K", "program": "dft", "known_error": "In our tests against measurements, in r²SCAN, electronic permittivities of main-group and closed-shell compounds were typically 4% too high (65 crystals), and static ones under 20 were 4% off (85, mostly measured at room temperature)."}, "notes": ["The indices and the reflectance, at normal incidence, hold well below the gap and above the vibrations, and the polarisability is by Clausius and Mossotti's relation. A single permittivity is a mean over directions, and the single index and the reflectance follow from the mean electronic permittivity. The principal indices are listed lowest first, and the birefringence is their spread.", "Tensors have x along a and y in the plane of a and b, and a Born tensor is that of the atom at its site's listed position, with a row for each direction of the field.", "The listed frequencies are harmonic, at Γ and transverse, with each degenerate set given once. Stability away from Γ wasn't calculated.", "The static permittivity is for a cell that keeps its shape, so it leaves out any part from a piezoelectric strain.", "The remaining notes are on the crystal's structure and ground state.", "The gap in r²SCAN is typically 20 to 30% too narrow, by our tests."], "values": {"static_permittivity": 4.93, "electronic_permittivity": 2.24, "ionic_permittivity": 2.7, "refractive_index": 1.5, "principal_refractive_indices": [1.457, 1.515, 1.515], "birefringence": 0.058, "reflectance_below_the_gap": 0.039, "electronic_polarisability_Å3_per_formula_unit": 8.55, "static_permittivity_tensor": [[4.98, 0, 0], [0, 4.98, 0], [0, 0, 4.84]], "electronic_permittivity_tensor": [[2.3, 0, 0], [0, 2.3, 0], [0, 0, 2.12]], "born_charges_e": [{"site": "Cs", "mean": 1.33, "tensor": [[1.32, 0, 0], [0, 1.32, 0], [0, 0, 1.34]]}, {"site": "Be", "mean": 1.85, "tensor": [[1.92, 0.14, 0], [-0.14, 1.92, 0], [0, 0, 1.7]]}, {"site": "B", "mean": 2.03, "tensor": [[2.73, 0, 0], [0, 2.73, 0], [0, 0, 0.64]]}, {"site": "O", "mean": -1.61, "tensor": [[-2.34, 0, 0], [0, -1.62, -0.19], [0, -0.2, -0.86]]}, {"site": "F", "mean": -1.12, "tensor": [[-0.97, -0.03, 0], [0.03, -0.97, 0], [0, 0, -1.4]]}], "infrared_active_frequencies_cm-1": [70, 86, 132, 214, 354, 404, 589, 654, 722, 738, 786, 849, 1297], "permittivity_that_each_adds": [0.37, 0.72, 0.42, 0.11, 0.11, 0.0, 0.0, 0.02, 0.01, 0.52, 0.06, 0.18, 0.17], "other_optical_frequencies_cm-1": [349, 868, 984], "highest_polar_longitudinal_frequency_cm-1": 1380}, "measured": ["The measured birefringence is 0.064, for light of 400 nm (quoted by Kang and Lin, Light: Science & Applications, 2022).", "Measured: size of the birefringence 0.0614 (single crystal, at 546 nm).", "Measured: size of the birefringence 0.058 (at 1014 nm)."], "structure": {"cell": {"a": 4.459, "c": 21.36}, "sites": [["Cs", "3a", 0, 0, 0], ["Be", "6c", 0, 0, 0.1925], ["B", "3b", 0, 0, 0.5], ["O", "9e", 0.3079, 0, 0.5], ["F", "6c", 0, 0, 0.2642]], "relaxed_in": "r²SCAN", "starting_structure": "a measured one from the Crystallography Open Database"}, "ground_state": {"method": "r²SCAN", "program": "dft", "energy_above_hull_meV_per_atom": 0, "magnetic_order": "none"}, "notes_on_the_results": {"notes": ["Of the 2.70 that the ions add to the mean permittivity, 0.72 comes from the vibration at 86 cm⁻¹ (kinetic energy 46% Cs, 27% O and 15% F), 0.52 from that at 738 cm⁻¹ (82% Be and 17% O) and 0.42 from that at 132 cm⁻¹ (66% F, 23% O and 10% Cs). The lowest vibration that adds 0.1 or more is at 70 cm⁻¹ (43% O and 36% Cs), and adds 0.37. The polar vibrations' mean frequency, weighted by what each adds and taken over inverse squares, is 115 cm⁻¹.", "The lowest optical vibration's kinetic energy is 43% O and 36% Cs, and the highest one's 74% B and 25% O."]}, "run_times": {"this_property": ["r²SCAN DFPT Γ-point phonons, permittivity and Born charges with their ground state (9 atoms, 108 k-points, further k-points of its own for the field's response): 13 s on 16 vCPUs (AMD EPYC)."]}}